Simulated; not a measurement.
{"formula": "Mn2VSi", "space_group": "Fm-3m", "property": "Bader charges", "method": {"name": "r²SCAN, with Bader's analysis of the density", "program": "our DFT code", "known_error": "In our tests on over 100 crystals, our DFT code's and VASP's mean charges of an element differed by 0.01 e in the median, and by about 0.3 e at most, in perchlorates, where our DFT code's match a calculation with all the electrons."}, "notes": ["A Bader charge is not an oxidation state: in a salt it's usually smaller, and in an alloy it also counts how the atoms share the space.", "Our own script averages the atoms' charges, and gives any maximum of the density on a bond between two like atoms of a non-metal or metalloid to those atoms.", "Electrons between the atoms, as in an electride, count as an atom's unless the density has a maximum there.", "The remaining notes are on the crystal's structure and ground state.", "r²SCAN can give a metal moments that are too large, or that the real one lacks, and can choose the wrong order."], "structure": {"cell": {"a": 5.63}, "sites": [["Mn", "8c", 0.25, 0.25, 0.25], ["V", "4a", 0, 0, 0], ["Si", "4b", 0.5, 0.5, 0.5]], "relaxed_in": "r²SCAN", "starting_structure": "a calculated one from the Open Quantum Materials Database"}, "values": {"mean_charges_e": {"Mn": -0.24, "V": 0.93, "Si": -0.45}, "mean_basin_volumes_Å3": {"Mn": 11.3, "V": 9.1, "Si": 12.9}}, "ground_state": {"method": "r²SCAN", "program": "our DFT code", "energy_above_hull_meV_per_atom": 0, "magnetic_order": "ferrimagnetic"}, "run_times": {"this_property": ["Our DFT code, r²SCAN single point with Bader charges (4 atoms, 17×17×17 k-mesh, spin-polarised): 34 s on 4 vCPUs (AMD EPYC)."]}}